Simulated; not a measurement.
{"formula": "SrC2", "space_group": "C2/m", "property": "orbital make-up of the electronic states", "method": {"name": "r²SCAN, with Löwdin's projections of the states", "program": "our DFT code", "known_error": "In our tests on 61 crystals, our DFT code and VASP agreed within 0.05 eV on a centre and 1 point on a share nine times in ten, but another choice of orbitals often changes a share by 10 to 60% of itself, and typically moves a centre by 0.1 eV, or by 0.3 for an early metal's d and 0.7 for a metal's p."}, "notes": ["Our DFT code projects the states on free atoms' orbitals, made orthogonal by Löwdin's method, and our own script averages over energy, so counts and shares are approximate.", "A shell's centre is the mean energy of the middle 80% of its filled states, over all its element's atoms, and its marks are the means around their 10% and 90% points. Its count includes its share of the bonds, so a formally empty shell has one too.", "Energies are from the valence-band top, and states are counted down to −17 eV. A shell may have gaps between its marks, so its centre is a mean and needn't be a level. Weight in a distant band can pull a mark far out, and the centre too.", "The shares of the highest filled and the lowest empty state are means over any states that are degenerate with them. Those within 0.3 eV can differ, since a flatter band nearby can outweigh that state.", "The rest of the states lies in shells that aren't named, such as most elements' outer s, or in no orbital, as between the atoms. Most metals' empty p shells aren't projected on, so their neighbours' counts and shares take in part of that weight.", "The empty d shell of Sr is projected on for the shares, and not for the counts.", "The d shell of Sr is wide enough to take in part of the neighbours' states, so its weight in the filled states can be too high.", "The remaining notes are on the crystal's structure and ground state.", "The gap in r²SCAN is typically 20 to 30% too narrow, by our tests."], "structure": {"cell": {"a": 7.624, "b": 4.094, "c": 7.809, "beta": 107.7}, "sites": [["Sr", "4i", 0.2058, 0, 0.2474], ["C", "4i", 0.0757, 0, 0.5606], ["C", "4i", 0.4567, 0, 0.0564]], "relaxed_in": "r²SCAN", "starting_structure": "a calculated one from the Alexandria database"}, "values": {"filled_shells": {"C 2p": {"electrons_per_atom": 3.3, "centre_eV": -1.41, "lower_mark_eV": -6.9, "upper_mark_eV": -0.2}}, "shares_within_0.3_eV_of_the_valence_band_top_percent": {"C 2p": 69, "Sr 4d": 15, "the rest": 16}, "shares_within_0.3_eV_of_the_conduction_band_bottom_percent": {"Sr 4d": 64, "C 2p": 35, "the rest": 1}, "shares_of_the_highest_filled_state_percent": {"C 2p": 69, "Sr 4d": 18, "the rest": 13}, "shares_of_the_lowest_empty_state_percent": {"Sr 4d": 66, "C 2p": 33, "the rest": 1}}, "ground_state": {"method": "r²SCAN", "program": "our DFT code", "energy_above_hull_meV_per_atom": 8, "magnetic_order": "none"}, "run_times": {"this_property": ["Our DFT code, r²SCAN single point with density of states, 2 runs (6 atoms, 196 k-points, 2,048-point k-mesh for the density of states): 9 to 12 s each on 16 vCPUs (AMD EPYC).", "Of these, the runs added for the analysis of the shells (methods run: r²SCAN) used 3.2 vCPU-minutes.", "Of these, the runs added for the analysis of the band edges (methods run: r²SCAN) used 2.4 vCPU-minutes.", "A calculation may also rest on runs that weren't added for it."]}}